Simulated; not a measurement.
{"material": "amorphous Sn₅₅In₃₅Ga₁₀ oxide", "family": "amorphous oxide semiconductors", "design": {"base": "Sn", "second": "In", "second_percent": 35, "third": "Ga", "third_percent": 10, "fourth": null, "fourth_percent": 0}, "nominal_atomic_percent": {"Ga": 3.6, "In": 12.61, "O": 63.96, "Sn": 19.82}, "method": "One cell of this glass, which learned potentials quenched from the melt and DFT then relaxed. One cell's values scatter about the glass's. Springs kept the hot anions from pairing. So fast a quench leaves more disorder than a real glass has, and the composition may really crystallise or unmix. VASP then calculated the cells in r²SCAN+rVV10 at one k-point, without spin. A cell counts as relaxed if no force is over 0.15 eV/Å. A learned potential proposes how the ions follow a strain or a field, and directions in which it slides are pinned. That can leave one cell's modulus a fifth too high. The moduli are Voigt's averages, an upper bound. Neighbours are counted within 1.32 times the cation's usual distance to its three nearest anions, and their means are over the cations. The mean bond length averages each kind of bond's median. The formation energy is from the elements' crystals and molecules, whose runs had their own cutoff and k-meshes, with no correction. The electrons' responses are plain r²SCAN's. ε∞ is from our DFT code, by perturbation theory on a 3×3×3 mesh, with the cells as VASP had relaxed them. The ions' part of κ is VASP's, with Born charges from a finite field at one k-point. The spectrum is VASP's, of independent electrons on a 3×3×3 mesh, with the empty bands raised by HSE06's shift. Tauc's line is fitted where α is 30,000 to 200,000 per cm, and no gap is given where it ends well below the cells' lowest transitions. The index is at 633 nm, from our DFT code's ε∞, with that spectrum's dispersion.", "check_against_measurements": {"summary": "Against measurements on dense films and bulk glasses of oxides and oxynitrides, this method's mean error, and its root-mean-square error in a change, were: density 1% low and 5% (45 cases); Young's modulus 18% low and 21% (29 cases); index 1% high and 3% (34 cases); dielectric constant κ 3% low and 37% (76 cases); Tauc gap 13% low and 23% (31 cases, and 1 with no value). Over amorphous materials of all sorts, they were 1% high and 2% for 50 bond lengths, and 1% high and 13% for 53 coordination numbers. No formation energy or thermal conductivity was compared. Those cases had ε∞ from VASP's finite field at one k-point, so the index and κ with our DFT code's ε∞ haven't been compared with measurements.", "properties": {"density": {"bar": "met", "least_change_taken_as_resolved": "12%"}, "Young's modulus": {"bar": "missed, with an error in a change of 21% (23% among films), against a bar of 11% and 64% for predicting no change", "least_change_taken_as_resolved": "26%"}, "refractive index": {"bar": "missed, with an error in a change of 4.1% among films, against a bar of 3.5% and 19% for predicting no change", "least_change_taken_as_resolved": "7%"}, "dielectric constant κ": {"bar": "missed, with an error in a change of 37% (45% among films), against a bar of 15% and 90% for predicting no change", "least_change_taken_as_resolved": "57%"}, "mean bond length": {"bar": "missed, with an error in a change of 2.7% among films, against a bar of 2% and 22% for predicting no change", "least_change_taken_as_resolved": "4%"}, "mean coordination number": {"bar": "missed, with an error in a change of 13% (15% among films), against a bar of 10% and 69% for predicting no change", "least_change_taken_as_resolved": "17%"}}}, "atoms_in_the_cell": {"Ga": 4, "In": 12, "O": 64, "Sn": 20}, "density_g_per_cm3": 6.479, "youngs_modulus_gpa": 114.415, "mean_coordination": 5.694, "mean_bond_length_angstrom": 2.073, "formation_energy_ev_per_atom": -1.794, "static_dielectric_constant": 14.952, "refractive_index": 2.107, "bulk_modulus_gpa": 114.006, "shear_modulus_gpa": 42.925, "electronic_dielectric_constant": 4.224, "hse06_gap_between_levels_at_gamma_ev": 2.544, "failures": [], "structure_from_the_learned_potential": {"cubic_cell_side_angstrom": 10.929, "positions_angstrom": {"Ga": [[3.717, 2.976, 3.645], [10.075, 7.378, 3.103], [8.017, 4.79, 6.711], [6.41, 3.549, 1.611]], "In": [[3.303, 10.621, 10.835], [7.222, 7.573, 7.221], [5.687, 4.724, 9.508], [4.401, 8.303, 1.867], [10.033, 9.921, 5.659], [4.077, 8.428, 5.231], [0.83, 2.106, 2.606], [8.431, 10.245, 2.812], [5.348, 2.646, 6.619], [1.833, 6.177, 2.684], [5.464, 5.456, 4.454], [0.244, 3.946, 9.729]], "O": [[10.758, 8.944, 3.949], [1.445, 5.361, 6.385], [9.416, 2.69, 9.183], [1.7, 2.852, 4.569], [3.496, 4.774, 2.909], [2.822, 2.327, 2.006], [5.948, 0.682, 7.168], [3.381, 1.602, 6.909], [3.32, 8.515, 0.097], [8.347, 8.183, 3.008], [4.593, 3.748, 5.114], [7.059, 7.971, 9.253], [9.345, 7.152, 8.243], [0.263, 8.487, 6.739], [5.473, 7.14, 3.239], [3.922, 10.377, 1.932], [7.151, 5.694, 0.249], [6.783, 10.71, 1.665], [8.842, 0.597, 6.681], [2.741, 9.843, 5.968], [7.64, 0.375, 9.971], [4.143, 6.142, 9.127], [2.774, 8.109, 3.32], [0.663, 0.221, 6.69], [9.108, 5.961, 2.303], [1.171, 5.77, 8.943], [7.391, 5.388, 8.402], [8.098, 2.933, 1.064], [0.903, 8.542, 9.542], [3.939, 3.889, 7.924], [5.041, 3.997, 0.414], [9.881, 3.268, 3.573], [1.312, 10.433, 0.948], [6.759, 4.842, 2.873], [10.256, 2.684, 6.088], [9.792, 5.268, 6.363], [2.584, 7.664, 7.863], [0.276, 6.093, 4.084], [1.399, 0.328, 3.674], [9.856, 5.197, 10.701], [0.944, 2.682, 8.162], [0.433, 7.912, 1.708], [6.247, 8.09, 0.976], [5.425, 2.395, 2.624], [5.402, 9.748, 4.236], [2.67, 6.018, 0.701], [10.337, 0.197, 9.529], [2.194, 3.421, 10.263], [6.244, 2.851, 8.633], [5.561, 8.762, 6.722], [7.016, 6.047, 5.803], [7.429, 3.225, 5.927], [10.647, 2.488, 0.782], [2.331, 0.036, 8.976], [9.549, 10.793, 1.119], [7.05, 0.752, 4.413], [4.009, 6.431, 5.689], [8.954, 8.424, 10.919], [0.864, 4.378, 1.956], [8.151, 9.032, 5.927], [9.64, 0.461, 4.035], [3.991, 1.222, 4.367], [5.314, 10.158, 9.95], [4.155, 1.571, 10.051]], "Sn": [[0.203, 4.254, 5.096], [2.473, 7.122, 9.932], [6.578, 10.266, 5.853], [3.218, 5.681, 7.338], [8.459, 6.548, 9.923], [7.04, 9.423, 10.696], [5.332, 0.439, 2.99], [2.795, 2.21, 8.707], [2.303, 0.865, 5.418], [1.371, 9.487, 2.741], [5.89, 0.976, 9.169], [1.714, 9.518, 7.732], [9.144, 1.456, 10.808], [8.696, 1.938, 5.019], [9.736, 4.21, 1.63], [0.101, 6.603, 7.376], [10.299, 1.453, 7.811], [10.689, 9.535, 10.854], [7.181, 6.697, 2.115], [3.092, 4.035, 0.985]]}}, "structure_relaxed_by_dft": {"cubic_cell_side_angstrom": 10.901, "positions_angstrom": {"Ga": [[3.696, 2.962, 3.643], [10.052, 7.378, 3.075], [7.997, 4.759, 6.697], [6.399, 3.549, 1.603]], "In": [[3.288, 10.617, 10.823], [7.211, 7.548, 7.203], [5.679, 4.717, 9.489], [4.392, 8.275, 1.876], [10.02, 9.892, 5.628], [4.066, 8.401, 5.243], [0.819, 2.052, 2.582], [8.39, 10.235, 2.81], [5.33, 2.628, 6.601], [1.849, 6.146, 2.691], [5.453, 5.427, 4.453], [0.24, 3.945, 9.682]], "O": [[10.762, 8.92, 3.932], [1.447, 5.347, 6.352], [9.379, 2.684, 9.15], [1.694, 2.835, 4.548], [3.505, 4.763, 2.901], [2.813, 2.298, 1.994], [5.938, 0.669, 7.147], [3.381, 1.588, 6.906], [3.293, 8.512, 0.124], [8.317, 8.175, 3.008], [4.555, 3.741, 5.121], [7.021, 7.944, 9.23], [9.33, 7.144, 8.23], [0.274, 8.461, 6.716], [5.46, 7.119, 3.249], [3.884, 10.342, 1.954], [7.129, 5.662, 0.26], [6.741, 10.684, 1.643], [8.809, 0.589, 6.647], [2.738, 9.821, 5.96], [7.613, 0.375, 9.944], [4.14, 6.128, 9.12], [2.753, 8.071, 3.316], [0.659, 0.219, 6.675], [9.096, 5.96, 2.27], [1.178, 5.767, 8.902], [7.389, 5.36, 8.389], [8.084, 2.916, 1.058], [0.912, 8.528, 9.523], [3.912, 3.875, 7.911], [5.019, 3.992, 0.416], [9.839, 3.275, 3.564], [1.301, 10.471, 0.949], [6.765, 4.823, 2.887], [10.221, 2.68, 6.073], [9.766, 5.254, 6.337], [2.629, 7.677, 7.848], [0.271, 6.083, 4.06], [1.412, 0.315, 3.676], [9.835, 5.189, 10.669], [0.937, 2.682, 8.117], [0.4, 7.962, 1.635], [6.23, 8.064, 0.98], [5.413, 2.391, 2.626], [5.388, 9.713, 4.226], [2.647, 6.005, 0.697], [10.304, 0.178, 9.496], [2.171, 3.409, 10.238], [6.235, 2.846, 8.614], [5.553, 8.745, 6.725], [6.998, 6.027, 5.789], [7.394, 3.206, 5.895], [10.63, 2.475, 0.769], [2.315, 0.054, 8.963], [9.51, 10.764, 1.119], [7.046, 0.738, 4.379], [4.013, 6.408, 5.693], [8.919, 8.398, 10.896], [0.869, 4.36, 1.955], [8.144, 8.993, 5.892], [9.646, 0.48, 3.999], [3.994, 1.209, 4.378], [5.28, 10.128, 9.92], [4.146, 1.585, 10.044]], "Sn": [[0.208, 4.238, 5.073], [2.482, 7.118, 9.91], [6.576, 10.23, 5.834], [3.205, 5.666, 7.333], [8.435, 6.535, 9.907], [7.011, 9.396, 10.663], [5.309, 0.437, 2.985], [2.779, 2.205, 8.691], [2.298, 0.862, 5.415], [1.396, 9.474, 2.716], [5.865, 0.974, 9.144], [1.713, 9.502, 7.722], [9.124, 1.445, 10.773], [8.678, 1.939, 4.985], [9.717, 4.199, 1.622], [0.092, 6.583, 7.34], [10.263, 1.442, 7.787], [10.666, 9.49, 10.856], [7.164, 6.681, 2.122], [3.074, 4.016, 0.984]]}}, "run_times": ["r²SCAN response to a field in our DFT code, 4 runs (97 to 100 atoms): 28 to 35 s each on one H100."]}